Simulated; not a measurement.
{"formula": "Sc8RhCu2", "space_group": "C2/m", "property": "altermagnetism and spin splitting", "method": {"name": "r²SCAN", "program": "dft", "known_error": "Its classing of a given order agreed with a second analysis for all 137 antiferromagnets in our tests, so it is as sure as the calculated order and structure."}, "caution": "The crystal's structure or ground state is in some doubt; see the notes after the results.", "values": {"is_altermagnet": false, "largest_spin_moment_within_a_sphere_μB": 0.15}, "structure": {"cell": {"a": 15.849, "b": 4.752, "c": 6.254, "beta": 108.93}, "sites": [["Sc", "4i", 0.094, 0, 0.4477], ["Sc", "4i", 0.1689, 0, 0.9756], ["Sc", "4i", 0.3052, 0, 0.6909], ["Sc", "4i", 0.4696, 0, 0.2122], ["Rh", "2a", 0, 0, 0], ["Cu", "4i", 0.3184, 0, 0.293]], "relaxed_in": "r²SCAN", "starting_structure": "a calculated one from the Alexandria database"}, "ground_state": {"method": "r²SCAN", "program": "dft", "energy_above_hull_meV_per_atom": 4, "magnetic_order": "antiferromagnetic", "kind_of_order_is_decided_in_this_method": false}, "notes_on_the_results": {"notes": ["In the calculated order, spins are parallel out to 5.33 Å, and opposed in all of the Sc1–Sc1 pairs at 5.42 Å and in none at 5.76 Å. An element's sites are numbered as they come in the structure. The real crystal's pattern can be another.", "It isn't an altermagnet, since a translation takes one spin's atoms to the other's, which makes the two spins' bands the same at every k-point. None of the orders that were searched is one.", "The remaining notes are on the crystal's structure and ground state.", "The magnetic order is undecided, since the lowest states are too close to rank with confidence. Only some starts reach its moments, and DFT often gives such a metal moments that the real one lacks, so this one's may not be real."]}}